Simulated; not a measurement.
{"formula": "TlCl", "space_group": "Pm-3m", "property": "the volume at which its energy is least, and the bulk modulus", "method": {"name": "AFQMC on the volume, starting from the crystal as relaxed in r²SCAN+rVV10", "program": "Our DFT code; VASP 6.6.1", "by_quantity": ["bulk modulus: AFQMC, under hydrostatic pressure; in a supercell of 4 atoms, carried to the infinite crystal by the RPA", "volume: AFQMC; in a supercell of 4 atoms, carried to the infinite crystal by the RPA"], "in_general": "Auxiliary-field quantum Monte Carlo (AFQMC), without a constraint, in a supercell of up to 168 electrons, carried to the infinite crystal by Hartree–Fock and the random-phase approximation (RPA). It takes three volumes, without vibrations. For twelve simple crystals its volumes lay 0.9% above the measurements in Goldzak et al. (2022) on average, and r²SCAN's 1.2%. Its bulk moduli missed by 2% (at most 8%), and r²SCAN's by 3%. Our DFT code does the random walk, with harder atomic datasets than a ground state's, at their own cutoff. VASP gives Hartree–Fock and the RPA. Our own scripts choose the supercells, extrapolate in the basis and the k-mesh, and add the parts.", "caveats": ["Our DFT code calculated the energy by auxiliary-field quantum Monte Carlo (AFQMC) at 24.70, 27.30 and 30.17 Å³ per atom, in a supercell of 4 atoms at one k-point, with a basis made from PBEsol's orbitals. VASP carried it to the infinite crystal by the random-phase approximation (RPA) on Hartree–Fock orbitals.", "The errors are judged from the walk's noise, and from our tests on other crystals against measurements and in larger supercells."]}, "notes": ["Our DFT code calculated the energy by auxiliary-field quantum Monte Carlo (AFQMC) at 24.70, 27.30 and 30.17 Å³ per atom, in a supercell of 4 atoms at one k-point, with a basis made from PBEsol's orbitals. VASP carried it to the infinite crystal by the random-phase approximation (RPA) on Hartree–Fock orbitals.", "The errors are judged from the walk's noise, and from our tests on other crystals against measurements and in larger supercells. The curve's shape is r²SCAN+rVV10's: the volume takes only its slope from AFQMC, and the bulk modulus its curvature too."], "structure": {"cell": {"a": 3.794}, "sites": [["Tl", "1a", 0, 0, 0], ["Cl", "1b", 0.5, 0.5, 0.5]], "relaxed_in": "r²SCAN+rVV10", "starting_structure": "a measured one from the Crystallography Open Database"}, "values": {"volume_by_AFQMC_in_Å³_per_atom": 27.76, "correction_by_AFQMC_to_the_volume_in_%": 1.7, "bulk_modulus_by_AFQMC_in_GPa": 29}, "notes_on_the_results": {"notes": ["Volume by AFQMC: 27.76 ± 0.41 Å³ per atom, with the atoms at rest, which is 1.7% larger than r²SCAN+rVV10's 27.30. That makes a = 3.815 ± 0.019 Å.", "Bulk modulus by AFQMC: 29 ± 4 GPa, at that volume. On the same path r²SCAN+rVV10 gives 32 GPa, at its own volume.", "From the smallest volume to the largest, AFQMC's energy changes by −23 meV per atom, and r²SCAN+rVV10's by −5. Of AFQMC's, Hartree–Fock gives −267, the RPA's correlation 209 and the walk 35.", "Found in the same way, and set against r²SCAN+rVV10's, the volume with Hartree–Fock alone is far over 5% larger, and with the RPA on Hartree–Fock orbitals it is over 5% larger."], "on_the_method": {"uncertainty_of_the_calculation": {"bulk modulus": "4.0 GPa", "volume": "0.41 Å³ per atom"}}}, "run_times": {"this_calculation": ["Our DFT code, PBEsol ground state (2 atoms, 4×4×4 k-mesh): 2 s on 4 vCPUs (Intel Xeon).", "Our DFT code, r²SCAN+rVV10 relaxation in a fixed cell, 3 runs (2 atoms, 686 k-points, 1 step): 2 to 4 s each on 4 vCPUs, summing to 10 s.", "Our DFT code, free-projection AFQMC energy with its PBEsol orbitals, 3 runs (4 atoms, 1 k-point, 40 correlated electrons, 130 orbitals): from 2.3 min (statistical error of 1.4 meV per atom) to 5.4 min (statistical error of 1.0 meV per atom) on 16 vCPUs (Intel Xeon), summing to 10 min."]}}